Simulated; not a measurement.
{"formula": "Fe8Ni", "space_group": "I4/mmm", "property": "plasma frequency and Fermi velocity", "method": {"name": "r²SCAN", "program": "The DFT code and BoltzTraP2 26.3.1", "known_error": "In our tests on 28 metals, its plasma frequencies missed the measured ones by 13% in the median and were mostly too high, most of all in the magnets Fe and FeSn, at 1.7 and 2.6 times the measured."}, "notes": ["BoltzTraP2 interpolated the bands from 1311 irreducible k-points. The sums over the Fermi surface are at 300 K, without spin–orbit coupling. The plasma frequency is Drude's, unscreened. All electrons are taken to have one mean free path λ, which isn't calculated. Correlations that make electrons heavier are left out.", "These are the figures of the magnetic order that is given, and can change much with that order.", "The remaining notes are on the crystal's structure and ground state.", "r²SCAN can give a metal moments that are too large, or that the real one lacks, and can choose the wrong order."], "values": {"plasma_frequency_eV": 6.03, "rms_fermi_velocity_1e5_m_per_s": 6.43, "resistivity_times_mean_free_path_1e-16_ohm_m2": 10.6, "lowest_plasma_frequency_eV": 5.95, "highest_plasma_frequency_eV": 6.19, "resistivity_times_mean_free_path_along_best_axis_1e-16_ohm_m2": 9.08, "resistivity_times_mean_free_path_along_worst_axis_1e-16_ohm_m2": 11.6, "spin_polarisation_of_current_percent": 62}, "structure": {"cell": {"a": 8.57, "c": 2.848}, "sites": [["Fe", "8h", 0.3334, 0.3334, 0], ["Fe", "8i", 0.3332, 0, 0], ["Ni", "2a", 0, 0, 0]], "relaxed_in": "r²SCAN", "starting_structure": "a calculated one from the Alexandria database"}, "ground_state": {"method": "r²SCAN", "program": "dft", "energy_above_hull_meV_per_atom": 0, "magnetic_order": "ferromagnetic"}, "notes_on_the_results": {"notes": ["The plasma frequency is 5.95 eV in the ab plane and 6.19 along c, with a root mean square of 6.03.", "The resistivity times λ is 11.6 × 10⁻¹⁶ Ω m² in the ab plane and 9.08 along c, with a harmonic mean of 10.6.", "The mean plasma frequency is 5.43 eV for the majority spin and 2.62 eV for the minority spin, which add in squares. In these sums the two spins have 0.13 and 0.26 states per eV and atom, with root-mean-square velocities of 10.1 and 3.41 × 10⁵ m/s. With one relaxation time, the current's spin polarisation is 62%, in favour of the majority spin."]}, "run_times": {"this_property": ["r²SCAN single point with band energies, 11 runs (9 atoms, 768 k-points, spin-polarised): from 10 s (bands at 280 k-points) to 22 s (bands at 320 k-points) on 16 vCPUs (AMD EPYC), summing to 3.2 min.", "BoltzTraP2, band interpolation and Boltzmann transport, 4 runs (9 atoms, 19 bands): from 32 s (96 irreducible k-points) to 49 s (1,311 irreducible k-points) on 4 vCPUs (Intel Xeon), summing to 2.5 min.", "Together these used 61 vCPU-minutes."]}}